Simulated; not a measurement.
{"formula": "Zr6IrP2", "space_group": "P-62m", "property": "orbital make-up of the electronic states", "method": {"name": "r²SCAN, with Löwdin's projections of the states", "program": "our DFT code", "known_error": "In our tests on 61 crystals, our DFT code and VASP agreed within 0.05 eV on a centre and 1 point on a share nine times in ten, but another choice of orbitals often changes a share by 10 to 60% of itself, and typically moves a centre by 0.1 eV, or by 0.3 for an early metal's d and 0.7 for a metal's p."}, "notes": ["Our DFT code projects the states on free atoms' orbitals, made orthogonal by Löwdin's method, and our own script averages over energy, so counts and shares are approximate.", "A shell's centre is the mean energy of the middle 80% of its filled states, over all its element's atoms, and its marks are the means around their 10% and 90% points. Its count includes its share of the bonds, so a formally empty shell has one too.", "Energies are from the Fermi level, and states are counted down to −12 eV, or −17 for Zr 4d and P 3p. A shell may have gaps between its marks, so its centre is a mean and needn't be a level. Weight in a distant band can pull a mark far out, and the centre too.", "Densities of states are of both spins, and are converged to about 5%, except beside narrow peaks and in dips. Those at the Fermi level are averaged over about 0.1 eV, so beside a steep edge they take in its tail.", "The rest of the states lies in shells that aren't named, such as most elements' outer s, or in no orbital, as between the atoms. Most metals' empty p shells aren't projected on, so their neighbours' counts and shares take in part of that weight.", "These states are calculated without spin–orbit coupling, which would split Ir 5d."], "structure": {"cell": {"a": 7.428, "c": 3.629}, "sites": [["Zr", "3f", 0.4171, 0, 0], ["Zr", "3g", 0.7395, 0, 0.5], ["Ir", "1a", 0, 0, 0], ["P", "2d", "1/3", "2/3", 0.5]], "relaxed_in": "r²SCAN", "starting_structure": "a calculated one from the Open Quantum Materials Database"}, "values": {"filled_shells": {"Zr 4d": {"electrons_per_atom": 3.1, "centre_eV": -1.95, "lower_mark_eV": -4.9, "upper_mark_eV": -0.2}, "Ir 5d": {"electrons_per_atom": 7.8, "centre_eV": -3.51, "lower_mark_eV": -4.3, "upper_mark_eV": -2.0}, "P 3p": {"electrons_per_atom": 3.8, "centre_eV": -3.84, "lower_mark_eV": -5.0, "upper_mark_eV": -2.0}}, "states_at_the_fermi_level_per_eV_per_atom": 0.93, "mean_states_per_eV_per_atom_in_ranges_from_the_fermi_level": {"−1.5 to 0 eV": 0.95, "−0.3 to 0 eV": 1.05, "0 to 0.3 eV": 0.62, "0 to 1.5 eV": 0.56}, "shares_at_the_fermi_level_percent": {"Zr 4d": 80, "Ir 5d": 5, "P 3p": 2, "the rest": 13}, "states_at_the_fermi_level_per_eV_per_atom_of_its_element": {"Zr 4d": 1.11, "Ir 5d": 0.4, "P 3p": 0.099}}, "ground_state": {"method": "r²SCAN", "program": "our DFT code", "energy_above_hull_meV_per_atom": 67, "magnetic_order": "none"}, "repeats": [{"of": "the analysis of the shells", "report": ["Our own script projected VASP's r²SCAN states of our DFT code's structure on free atoms' orbitals, made orthogonal by Löwdin's method, so counts and shares are approximate.", "Filled states per atom, of the shells that this analysis covers, with their centre, and in brackets their mean energies around the 10% and the 90% mark: Zr 4d, 3.1 electrons at −1.95 eV (−4.90 to −0.25); Ir 5d, 7.8 electrons at −3.50 eV (−4.34 to −2.03); P 3p, 3.8 electrons at −3.84 eV (−5.04 to −1.99).", "Energies are from the Fermi level, and states are counted down to −12 eV, or −17 for Zr 4d and P 3p. A shell may have gaps between its marks, and a little weight in a distant band can pull either one far out."]}, {"of": "the analysis of the Fermi level", "report": ["Our own script projected VASP's r²SCAN states of our DFT code's structure on free atoms' orbitals, made orthogonal by Löwdin's method, so counts and shares are approximate.", "States at the Fermi level, per eV and per atom of each element: Zr 4d 1.084, Ir 5d 0.393 and P 3p 0.097. So the states there are 80% Zr 4d, 5% Ir 5d, 2% P 3p and 13% in other orbitals.", "All the states, of both spins, per eV and atom: 0.905 at the Fermi level. Below it they average 1.058 over 0.3 eV and 0.954 over 1.5 eV, and above it 0.614 and 0.559.", "Within 1.5 eV of the Fermi level, and averaged over about 0.1 eV, that density is highest (1.40) at −0.85 eV, and stays above half of that from −1.13 to +0.08 eV. It is lowest (0.36) at +0.70 eV."]}], "notes_on_the_results": {"notes": ["Within 1.5 eV of the Fermi level the density of states, per eV and atom and averaged over about 0.1 eV, is highest (1.41) at −0.85 eV. It stays above half of that from −1.13 to +0.08 eV. Within 1.5 eV of the Fermi level it is lowest (0.36) at +0.70 eV."]}, "run_times": {"this_property": ["Our DFT code, r²SCAN single point with density of states (9 atoms, 360 k-points, 1,800-point k-mesh for the density of states): 17 s on 16 vCPUs (AMD EPYC)."]}}